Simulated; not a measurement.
{"formula": "La5Ni2Ge", "space_group": "I4/mcm", "property": "optical response and colour of a metal", "method": {"name": "r²SCAN", "program": "dft", "known_error": "In our tests on 21 metals, its reflectance near 633 nm missed the measured one by 4 percentage points in the median, but by 19 to 28 in copper, TiN and AuAl₂, and in an earlier test by 38 in VN."}, "notes": ["The spectrum is that of independent particles, without local fields or spin–orbit coupling. The free electrons' damping isn't calculated, but taken as 0.1 eV. The transitions between bands are smeared by 0.1 eV, and their lifetimes, which would smooth peaks and dips, are left out.", "A reflectance is a flat surface's at normal incidence, and the colour is that of its mirror reflection in daylight. They and ε are means over polarisations. The film is free-standing and has that mean ε, and the sunlight is AM1.5G. The sphere is far smaller than the wavelength, and a value for a range is a mean over photon energy.", "r²SCAN misplaces the f levels of La, so the transitions from or to them are unreliable.", "The lowest plasmon is taken as the first energy at which ε₁ rises through zero with an ε₂ under 2, or under 5 if that zero is sharp. The strongest peak of energy loss can lie far higher. Over 8 eV ε₁ often grazes zero, so the plasmon can be many eV wide, and another zero could have counted. Its energy hasn't been tested against measurement."], "values": {"unscreened_plasma_energy_of_free_electrons_eV": 2.36, "least_unscreened_plasma_energy_over_polarisations_eV": 1.63, "polarisation_of_plasmon_and_onset": "across c", "lowest_plasmon_eV": 11.15, "interband_onset_eV": null, "reflectance_percent": {"450 nm": 57, "550 nm": 58, "633 nm": 58, "650 nm": 58}, "permittivity_at_633_nm": {"ε1": -3.1, "ε2": 22}, "interband_ε2": {"0.5 eV": 95, "0.75 eV": 68, "1 eV": 48, "1.25 eV": 30, "1.5 eV": 21, "2 eV": 21, "3 eV": 12, "5 eV": 5.8}, "plasmonic_quality_−ε1/ε2_at_633_nm": 0.14, "colour_CIELAB": {"L*": 81, "a*": -1, "b*": 1, "C*": 1}, "sunlight_absorbed_by_an_opaque_piece_percent": 38, "daylight_through_a_10_nm_film_percent": 22, "width_of_hyperbolic_range_eV": 0.0, "absorption_of_a_small_sphere_in_water_um2_per_um3": {"400 to 700 nm": 16, "700 to 1350 nm": 5.1}, "mean_interband_ε2_from_800_to_2500_nm": 49}, "structure": {"cell": {"a": 8.013, "c": 13.272}, "sites": [["La", "4c", 0, 0, 0], ["La", "16l", 0.1615, 0.6615, 0.1408], ["Ni", "8h", 0.3778, 0.8778, 0], ["Ge", "4a", 0, 0, 0.25]], "relaxed_in": "r²SCAN", "starting_structure": "a calculated one from the Alexandria database"}, "ground_state": {"method": "r²SCAN", "program": "dft", "energy_above_hull_meV_per_atom": 34, "magnetic_order": "none"}, "notes_on_the_results": {"notes": ["The free electrons' plasma energy is 2.36 eV (2.7 across c and 1.6 along c). The plasmon is given for light polarised across c, where the crystal conducts best. With the transitions between bands, the lowest plasmon lies at 11.15 eV, where that polarisation's ε₁ rises through zero and ε₂, with the free electrons' part, is 0.87.", "For light polarised across c, the ε₂ of the transitions between bands is already over 1 at 0.3 eV, the lowest energy that is looked at, so no onset is given. A clear window, in which it stays under 1 just above the plasmon, is looked for only where the plasmon lies under 5 eV.", "At 633 nm, depending on the polarisation, it reflects 59% across c and 57% along c, a contrast of 2 points.", "The absorption of a small sphere of it in water has no strong, clear peak between 0.5 and 5 eV, but rises to 90 μm² per μm³ by 5 eV. The sphere's plasmon needs ε₁ near −3.5 and a small ε₂.", "From 0.3 eV, the lowest energy that is looked at, to 0.89 eV, ε₁ is negative for one polarisation and positive for another, and that is the widest of several such stretches. But to count as hyperbolic it has to be larger in size than ε₂ in both, and no such range is 0.05 eV wide. Within that stretch it comes nearest at 0.60 eV, where ε is −14 + 86i across c and 18 + 80i along c."]}, "run_times": {"this_property": ["r²SCAN single point with independent-particle optics (16 atoms, 144 k-points, 36-point k-mesh for the optics, 363 bands, k·p interpolation between the k-points): 5.1 min on 4 vCPUs (AMD EPYC)."]}}